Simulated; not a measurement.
{"formula": "Cu2GeS3", "space_group": "Fdd2", "property": "band gap under pressure", "method": {"name": "r²SCAN, from cells of slightly less and more volume with the shape and atoms relaxed, at 0 K", "program": "dft", "known_error": "In our tests of r²SCAN on nine mostly stiff crystals without moments, the gap's dE/d ln V was on average 1.0 eV from the measured one and its dE/dP 7 meV per GPa, though a soft crystal's error per GPa can be many times that."}, "notes": ["The remaining notes are on the crystal's structure and ground state.", "r²SCAN puts Cu's and Ag's filled d levels too high, so such a compound's gap is typically 0.6 to 1.1 eV too narrow, and can close."], "structure": {"cell": {"a": 7.46, "b": 22.419, "c": 10.493}, "sites": [["Cu", "8a", 0, 0, 0], ["Cu", "8a", 0, 0, 0.4964], ["Cu", "16b", 0.0048, 0.1687, 0.4957], ["Ge", "16b", 0.0166, 0.3321, 0.4968], ["S", "16b", 0.0001, 0.4159, 0.8758], ["S", "16b", -0.0018, 0.0827, 0.8687], ["S", "16b", 0.0027, 0.2474, 0.8731]], "relaxed_in": "r²SCAN", "starting_structure": "a calculated one from the Materials Project"}, "values": {"gap_slope_with_pressure_meV_per_GPa": 47.8, "gap_slope_with_log_volume_eV": -3.93, "least_direct_gap_slope_with_log_volume_eV": -3.93, "hydrostatic_bulk_modulus_GPa": 82.2}, "ground_state": {"method": "r²SCAN", "program": "dft", "energy_above_hull_meV_per_atom": 12, "band_gap_eV": 0.25, "magnetic_order": "none"}, "notes_on_the_results": {"notes": ["With 1% less and more volume (steps of 0.01 in ln V), and the shape and atoms relaxed, the pressure changes by +0.84 and −0.80 GPa, which is a bulk modulus of 82.2 GPa. Each 1% of volume changes a by 0.35%, b by 0.32% and c by 0.33%.", "The r²SCAN gap changes by +40 meV when squeezed and by −38 meV when stretched, so dE/d ln V is −3.93 eV and dE/dP is 47.8 meV per GPa.", "The gap stays direct, so the least direct gap has nearly the same slope."]}, "run_times": {"this_property": ["r²SCAN relaxation in a fixed cell, 6 runs (24 atoms, 96 k-points): from 22 s (1 step) to 49 s (5 steps) on 16 vCPUs (Intel Xeon), summing to 3.9 min.", "r²SCAN single point with band energies, 3 runs (24 atoms, 48 k-points, bands at 74 k-points): 22 to 58 s each on 16 vCPUs, summing to 2.1 min.", "Together these used 95 vCPU-minutes."]}}